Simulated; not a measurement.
{"formula": "Pd(NO3)2", "space_group": "P2_1/c", "property": "quasiparticle band gap", "method": {"name": "G₀W₀ from r²SCAN, without phonons or spin–orbit coupling, but for the values that name the coupling", "program": "dft", "known_error": "In our tests on nine compounds of Fe, Co, Ni, Ru or Pt without moments, whose gaps are under 3 eV, G₀W₀ from r²SCAN missed the measured gap by 0.25 eV on average, and was usually too wide."}, "notes": ["For the gap with spin–orbit coupling, each band edge is moved as the coupling moves it in r²SCAN.", "Excitons absorb light below this gap: by some tens of meV in a covalent semiconductor, by up to several tenths of an eV in an oxide, and by 1 to 4 eV where molecular ions or separate groups, such as NO₂⁻ or VO₄³⁻, hold them.", "The DFT code gives the quasiparticle levels, and our own scripts extrapolate them in plane waves and k-points and interpolate them onto a denser mesh of k-points.", "Coordinates of k are in the reciprocal axes of the conventional cell."], "caution": "Some of these results are doubtful; see the notes after them.", "structure": {"cell": {"a": 4.61, "b": 5.93, "c": 8.138, "beta": 108.53}, "sites": [["Pd", "2a", 0, 0, 0], ["N", "4e", 0.2939, 0.1848, 0.328], ["O", "4e", 0.031, 0.1935, 0.2099], ["O", "4e", 0.3315, 0.1919, 0.9614], ["O", "4e", 0.5015, 0.0684, 0.3171]], "relaxed_in": "r²SCAN+rVV10", "starting_structure": "a calculated one from the Materials Project"}, "values": {"band_gap_eV": 3.84, "gap_type": "direct, or nearly so", "valence_top_at": "zone-boundary point k = (0.5, 0, 0)", "conduction_bottom_at": "zone-boundary point k = (0.5, 0, 0)", "least_direct_gap_eV": 3.84, "numerical_error_eV": 0.06, "quasiparticle_weight_at_valence_top": 0.72, "quasiparticle_weight_at_conduction_bottom": 0.72, "gap_between_the_same_states_in_r²SCAN_eV": 1.85, "gap_between_the_same_states_with_bare_exchange_eV": 12.7, "band_gap_with_spin_orbit_eV": 3.83, "least_direct_gap_with_spin_orbit_eV": 3.83}, "ground_state": {"method": "r²SCAN+rVV10", "program": "dft", "energy_above_hull_meV_per_atom": 0, "band_gap_eV": 1.84, "magnetic_order": "none"}, "notes_on_the_results": {"notes": ["G₀W₀ starts from r²SCAN without rVV10, whose gap on this structure is 1.84 eV.", "Other k-points, in another valley or along a flat band, lie so near an edge in energy that whether the gap is direct is too close to tell. Taken at face value, the valence band is 0.01 eV lower at Γ than at the zone-boundary point k = (0.5, 0, 0), and the conduction band is 0.01 eV higher at a point near k = (0.33, 0, −0.17) than at the zone-boundary point k = (0.5, 0, 0).", "On 32 k-points, with the screening and the empty bands cut off at 100 eV, G₀W₀'s gap is an unconverged 3.83 eV. Extrapolating the mesh, from 16 and 32 points, changes that by −0.01 eV. Extrapolating the basis, by runs with harder PAW files and cutoffs of up to 260 eV on a coarser mesh, and by a remainder that is fitted to higher cutoffs in small cells, changes it by +0.02 eV. The numerical error is about ±0.06 eV, mostly from the basis.", "G₀W₀ more than doubles r²SCAN's gap, so it depends more than usual on that start. In our tests on 14 such crystals, a start from HSE06 gave 0.1 to 1.3 eV more, with a median of 0.45.", "Spin–orbit coupling changes r²SCAN's gap by under 0.02 eV."]}, "run_times": {"this_property": ["G₀W₀@r²SCAN quasiparticle energies with their ground state, 5 runs (18 atoms): from 8 s (2 k-points, 543 bands, 100 eV screening cutoff) to 68 s (2 k-points, 2,072 bands, 260 eV screening cutoff) on 4 vCPUs (AMD EPYC), summing to 2.4 min.", "G₀W₀@r²SCAN quasiparticle energies with their ground state (18 atoms, 32 k-points, 543 bands, 100 eV screening cutoff): 18 s on 16 vCPUs (AMD EPYC).", "r²SCAN+rVV10 single point with band energies, 2 runs (18 atoms, 54 k-points): 9 s (bands at 1 k-point) and 13 s (bands at 8 k-points) on 4 vCPUs (AMD EPYC).", "r²SCAN single point (18 atoms, 54 k-points): 7 s on 4 vCPUs (AMD EPYC).", "r²SCAN single point (18 atoms, 200 k-points): 8 s on 16 vCPUs (AMD EPYC).", "r²SCAN single point with band energies (18 atoms, 54 k-points, bands at 101 k-points): 7 s on 16 vCPUs (AMD EPYC).", "r²SCAN single point with band energies (18 atoms, 54 k-points, bands at 11 k-points): 6 s on 4 vCPUs (AMD EPYC).", "r²SCAN+SOC single point with band energies (18 atoms, 54 k-points, with a search for the band edges over many further k-points): 15 s on 16 vCPUs (AMD EPYC).", "r²SCAN single point with band energies (18 atoms, 54 k-points, bands at 1 k-point): 8 s on 4 vCPUs (AMD EPYC).", "Together these used 25 vCPU-minutes."]}}